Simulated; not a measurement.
{"formula": "CsNaZnH4", "space_group": "P2_1/m", "property": "effective masses", "method": {"name": "r²SCAN without spin–orbit coupling or phonons, as the bare bands' conductivity masses, averaged over each edge's carriers at 300 K", "program": "The DFT code and BoltzTraP2 26.3.1", "known_error": "In our tests against HSE06 with spin–orbit coupling, r²SCAN's mean masses were 8% off for the electrons of 12 semiconductors and 13% off for the holes of nine, which were mostly too light."}, "notes": ["A carrier's mass is the harmonic mean over directions.", "The distance to the next band is the least at one k-point, among the states within 0.1 eV of the edge.", "Coordinates of k are in the reciprocal axes of the conventional cell.", "The remaining notes are on the crystal's structure and ground state.", "The gap in r²SCAN is typically 20 to 30% too narrow, by our tests."], "structure": {"cell": {"a": 5.239, "b": 5.824, "c": 7.966, "beta": 101.54}, "sites": [["Cs", "2e", 0.2399, 0.25, 0.1093], ["Na", "2e", 0.8019, 0.25, 0.5114], ["Zn", "2e", 0.3413, 0.25, 0.6824], ["H", "2e", 0.3516, 0.25, 0.4796], ["H", "2e", 0.6319, 0.25, 0.8022], ["H", "4f", 0.1774, 0.0206, 0.7204]], "relaxed_in": "r²SCAN", "starting_structure": "a calculated one from the Alexandria database"}, "values": {"electron_mass_mₑ": 0.74, "electron_masses_by_direction_mₑ": {"at 17° from the normal to the bc plane": 0.39, "along b": 1.3, "at 17° from c": 1.4}, "electron_density_of_states_mass_mₑ": 0.89, "effective_density_of_conduction_states_at_300_K_per_cm3": 2.1e+19, "conduction_bottom_at": "zone-boundary point k = (0, 0, 0.5)", "distance_to_the_next_conduction_band_eV": 0.27, "hole_mass_mₑ": 1.7, "hole_masses_by_direction_mₑ": {"along c": 1.0, "along b": 1.6, "normal to the bc plane": 7.5}, "hole_density_of_states_mass_mₑ": 6.2, "effective_density_of_valence_states_at_300_K_per_cm3": 3.9e+20, "valence_top_at": "zone-boundary point k = (0.5, 0, 0)", "distance_to_the_next_valence_band_eV": 0.1}, "ground_state": {"method": "r²SCAN", "program": "dft", "energy_above_hull_meV_per_atom": 0, "magnetic_order": "none"}, "run_times": {"this_property": ["r²SCAN single point with band energies, 5 runs (14 atoms, 40 k-points): from 7 s (bands at 281 k-points) to 20 s (bands at 320 k-points) on 16 vCPUs, summing to 56 s.", "r²SCAN single point with band energies, 2 runs (14 atoms, 40 k-points): 10 s (bands at 1 k-point) and 13 s (bands at 38 k-points) on 4 vCPUs (Intel Xeon).", "BoltzTraP2, band interpolation and Boltzmann transport (14 atoms, 6 bands, 614 irreducible k-points): 31 s on 4 vCPUs (AMD EPYC).", "Together these used 19 vCPU-minutes."]}}